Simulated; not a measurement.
{"subject": "SnO₂ with Pb on 4.17% of the Sn sites (1.1×10²¹ cm⁻³)", "series": ["Dopants on 4.17% of the Sn sites of SnO₂ (1.1×10²¹ cm⁻³)", "Pb on Sn in SnO₂"], "host": {"name": "SnO₂", "space_group": "P4_2/mnm", "conventional_vectors_ang": {"a": [4.759, 0.0, 0.0], "b": [0.0, 4.759, 0.0], "c": [0.0, 0.0, 3.201]}, "about": "Its lattice was relaxed beforehand in our DFT code, with r²SCAN.", "conduction_edge_at": "Γ", "valence_edge_at": "Γ"}, "cell": {"about": "One neutral dopant in a periodic cell with the undoped lattice, so the dopants form an ordered array, all of them substitutional, with no pairs, clusters or compensating defects. It doesn't show whether so much can be dissolved, or how much of it would be active in a real sample. In particular, one neutral dopant can't form a negative DX centre by taking another's electron.", "formula": "Sn23O48Pb", "nearest_dopants_apart_ang": 9.5, "vectors_ang": [[0.0, 9.519, 0.0], [-9.519, 0.0, 0.0], [4.759, 4.759, 9.603]]}, "structure": {"method": "r²SCAN in VASP 6.6.1 (our patched build), on a k-mesh of 3×3×3, through Γ, with our own optimiser. PBEsol first relaxed 6 starts with no symmetry in a cell of 72 atoms: the dopant on its site, with its neighbours moved out or in, with a bond broken in either of two ways, and shaken. r²SCAN then relaxed the lowest few there, each with the symmetry that it nearly had, and the best once more with no symmetry and a bond stretched. A form with less symmetry is taken only if it's lower by about 0.03 eV. In r²SCAN, a dopant whose valence differs from the replaced atom's began with a moment, and unless one is given lost it, or was lower without it. A hybrid's own relaxation, which wasn't run, might trap a carrier that this leaves free.", "site": "Sn site, beside 6 O", "point_group": "mmm", "keeps_the_site's_symmetry": true, "dopant's_move_ang": 0.0, "bonds_ang": ["O 2.123", "O 2.123", "O 2.146", "O 2.146", "O 2.146", "O 2.146"], "the_replaced_atom's_bonds_ang": ["O 2.058", "O 2.058", "O 2.067", "O 2.067", "O 2.067", "O 2.067"], "atoms_near_the_dopant_ang": ["Pb 0.000 0.000 0.000", "O 1.502 1.502 0.000", "O -1.502 -1.501 0.000", "O -0.946 0.946 1.678", "O -0.946 0.946 -1.678", "O 0.946 -0.946 1.678", "O 0.946 -0.946 -1.678", "Sn 0.000 0.000 -3.230", "Sn 0.000 0.000 3.230", "O -3.290 1.446 0.000", "O -1.446 3.290 0.000", "O 1.446 -3.290 0.000", "O 3.290 -1.446 0.000", "Sn -2.390 2.390 1.607", "Sn -2.390 2.390 -1.607", "Sn 2.390 -2.390 1.607", "Sn 2.390 -2.390 -1.607", "Sn 2.396 2.396 1.610", "Sn 2.396 2.396 -1.610", "Sn -2.396 -2.396 1.610", "Sn -2.396 -2.397 -1.610", "O 1.461 1.461 -3.203", "O -1.461 -1.461 3.203", "O -1.461 -1.461 -3.203", "O 1.461 1.461 3.203"]}, "lattice_strain": {"method": "r²SCAN in VASP 6.6.1 (our patched build): the doped cell's stress, less the undoped cell's and corrected for the plane waves' cutoff and the forces left on its atoms, over the host's stiffness. This is the strain that would free the cell, to first order, averaged over the dopant's orientations. It includes the free carriers' own effect. The bands below are at the undoped lattice, and the gap's further change is the undoped host's under this strain, in r²SCAN.", "known_error": "Against measured lattices, for 17 dopants in Si, Ge, diamond, GaAs, GaSb and two oxides, the median error in the strain over the dopants' density was 0.25 Å³, or 9%, with every sign right, which passed our check. In those oxides, Nb's in SrTiO₃ was 1% too large, and Sn's in In₂O₃ 37% too small. It has no layered host.", "mean_linear_strain_percent": 0.204, "by_axis_percent": {"across c": 0.185, "along c": 0.244}, "linear_strain_over_the_dopants'_density_ang3": 1.78, "gap's_further_change_eV": -0.073}, "bands": {"method": "Each method is a self-consistent run in VASP 6.6.1 (our patched build) on the structure above, with a Gaussian smearing of 0.08 eV and no spin–orbit coupling. Our own script unfolds its orbitals by projecting them on the host's Bloch states. A doped cell's band edge is where most of the weight of the host's edge state has gone, so the dopant's own states may lie in the gap beyond it. Where the dopant splits degenerate states, an edge or valley is the mean of those that fold onto one k-point of the cell. Changes are from the same cell with no dopant, and an edge's own shift is against the mean potential at the cores of the host's atoms beyond the dopant's neighbours. A share on an atom is that of the weight within all the atoms' spheres. Carriers count as free where over half of their orbital (or 35%, if that gives a whole number of them) lies on the host's few states nearest the edge, or nearly all on its nearest dozen, and the edge itself holds some. Two filled orbitals that share one such state evenly count as one. The plane waves reach 430 eV, with the PAW files O_GW, Pb_d_GW and Sn_d. HSE06 takes Pb_d for the dopant. The array folds host states near the conduction edge onto each other, and the dopant's self-consistent potential mixes them. The scattering potential is the root-mean-square matrix element between those that first become nearly level, about 1.50 eV from the edge and 0.65 Å⁻¹ apart, times the cell's volume. Where a second band is nearly level at the same wavevector, the mean includes the element with it too, which may be zero by symmetry. In the Born approximation the rate of scattering between them goes as its square. It isn't a mobility, and says nothing of scattering between other states. It's left out where the dopant mixes them strongly with further levels.", "known_error": "For 11 isovalent dopants in tetrahedral hosts and In₂O₃, HSE06's change of gap, with the lattice free, always had the measured sign, and a median error of 0.02 eV, or 18% (15 to 34% in the meta-GGAs). It missed our check on the differences between one host's dopants. In our tests on F in ZnO and Al in Si, a cutoff of 620 eV with finer grids moved the meta-GGAs' change of gap, Fermi level and mass by at most 1%. For Al in 54 atoms of Si, a finer k-mesh moved HSE06's by 3%, 1% and under 1%. The array's shape matters. For 147 dopants in two shapes of cell, scaled to one concentration, r²SCAN's change of gap differed by a median of 0.012 eV (28% of it), and for one in ten by over 0.04 eV, or more than its own size.", "HSE06, a screened hybrid": {"k_mesh": "2×2×2, shifted off Γ", "spin": "It was run without spin.", "outcome": "It gives no free carriers.", "undoped_gap_eV": 2.828, "gap_change_eV": -0.111, "conduction_edge": {"shift_eV": -0.126, "weight_kept_percent": 98, "on_the_dopant_percent": 6.1}, "valence_edge": {"shift_eV": -0.014, "weight_kept_percent": 100, "on_the_dopant_percent": 0.0}, "gap_between_the_cell's_filled_and_empty_bands_at_the_k_points_run_eV": 2.716, "conduction_band_at_the_level_that_one_electron_for_each_dopant_would_reach": {"slope_over_the_undoped_band's": 0.99, "with_only_the_seven_nearest_put_down_to_the_array": 0.98, "with_the_array's_own_slowing": 0.87, "weight_kept_percent": 85, "on_the_dopant_percent": 12.0, "mostly_in_its_shell": "s", "on_the_replaced_atom_when_undoped_percent": 2.3}, "scattering_potential_for_electrons_eV_ang3": 170.0}, "r²SCAN, a meta-GGA": {"k_mesh": "4×4×4, shifted off Γ", "spin": "It was run without spin.", "outcome": "It gives no free carriers.", "undoped_gap_eV": 1.787, "gap_change_eV": -0.114, "conduction_edge": {"shift_eV": -0.126, "weight_kept_percent": 96, "on_the_dopant_percent": 7.4}, "valence_edge": {"shift_eV": -0.012, "weight_kept_percent": 100, "on_the_dopant_percent": 0.0}, "gap_between_the_cell's_filled_and_empty_bands_at_the_k_points_run_eV": 1.673, "conduction_band_at_the_level_that_one_electron_for_each_dopant_would_reach": {"slope_over_the_undoped_band's": 0.96, "with_only_the_seven_nearest_put_down_to_the_array": 0.95, "with_the_array's_own_slowing": 0.83, "weight_kept_percent": 79, "on_the_dopant_percent": 15.0, "mostly_in_its_shell": "s", "on_the_replaced_atom_when_undoped_percent": 2.2}, "scattering_potential_for_electrons_eV_ang3": 180.0}, "TASK, a meta-GGA made for band gaps": {"k_mesh": "4×4×4, shifted off Γ", "spin": "It was run without spin.", "outcome": "It gives no free carriers.", "undoped_gap_eV": 2.653, "gap_change_eV": -0.186, "conduction_edge": {"shift_eV": -0.198, "weight_kept_percent": 93, "on_the_dopant_percent": 11.0}, "valence_edge": {"shift_eV": -0.012, "weight_kept_percent": 99, "on_the_dopant_percent": 0.0}, "gap_between_the_cell's_filled_and_empty_bands_at_the_k_points_run_eV": 2.467, "conduction_band_at_the_level_that_one_electron_for_each_dopant_would_reach": {"slope_over_the_undoped_band's": 0.9, "with_only_the_seven_nearest_put_down_to_the_array": 0.88, "with_the_array's_own_slowing": 0.63, "weight_kept_percent": 59, "on_the_dopant_percent": 26.0, "mostly_in_its_shell": "s", "on_the_replaced_atom_when_undoped_percent": 2.3}}, "LAK, a meta-GGA made for gaps and bonding": {"k_mesh": "4×4×4, shifted off Γ", "spin": "It was run without spin.", "outcome": "It gives no free carriers.", "undoped_gap_eV": 2.197, "gap_change_eV": -0.139, "conduction_edge": {"shift_eV": -0.152, "weight_kept_percent": 95, "on_the_dopant_percent": 8.4}, "valence_edge": {"shift_eV": -0.013, "weight_kept_percent": 100, "on_the_dopant_percent": 0.0}, "gap_between_the_cell's_filled_and_empty_bands_at_the_k_points_run_eV": 2.058, "conduction_band_at_the_level_that_one_electron_for_each_dopant_would_reach": {"slope_over_the_undoped_band's": 0.94, "with_only_the_seven_nearest_put_down_to_the_array": 0.92, "with_the_array's_own_slowing": 0.76, "weight_kept_percent": 72, "on_the_dopant_percent": 19.0, "mostly_in_its_shell": "s", "on_the_replaced_atom_when_undoped_percent": 2.3}, "scattering_potential_for_electrons_eV_ang3": 210.0}, "agreement": "The methods agree on the number of free carriers. At the undoped lattice the gap narrows in HSE06, r²SCAN, TASK and LAK."}, "run_times": ["PBEsol relaxation of a doped cell in VASP, 6 runs (72 atoms): 250 to 655 s each on 8 vCPUs (AMD EPYC).", "r²SCAN relaxation of a doped cell in VASP, 2 runs (72 atoms): 863 to 2,074 s each on 32 vCPUs (AMD EPYC, Intel Xeon).", "r²SCAN stress of the doped cell in VASP (72 atoms): 1,105 s on 32 vCPUs (AMD EPYC).", "r²SCAN stress of the undoped cell in VASP (72 atoms): 1,057 s on 32 vCPUs (AMD EPYC).", "r²SCAN bands of the doped cell in VASP (72 atoms): 1,365 s on 32 vCPUs (AMD EPYC).", "r²SCAN bands of the undoped cell in VASP (72 atoms): 1,164 s on 32 vCPUs (AMD EPYC).", "TASK bands of the doped cell in VASP (72 atoms): 1,288 s on 32 vCPUs (Intel Xeon).", "TASK bands of the undoped cell in VASP (72 atoms): 666 s on 32 vCPUs (AMD EPYC).", "LAK bands of the doped cell in VASP (72 atoms): 845 s on 32 vCPUs (AMD EPYC).", "LAK bands of the undoped cell in VASP (72 atoms): 1,071 s on 32 vCPUs (Intel Xeon).", "HSE06 bands of the doped cell in VASP (72 atoms): 7,287 s on 32 vCPUs (AMD EPYC).", "HSE06 bands of the undoped cell in VASP (72 atoms): 6,934 s on 32 vCPUs (AMD EPYC)."]}